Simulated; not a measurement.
{"formula": "CuAu14Zn", "space_group": "Amm2", "property": "orbital make-up of the electronic states", "method": {"name": "r²SCAN, with Löwdin's projections of the states", "program": "our DFT code", "known_error": "In our tests on 61 crystals, our DFT code and VASP agreed within 0.05 eV on a centre and 1 point on a share nine times in ten, but another choice of orbitals often changes a share by 10 to 60% of itself, and typically moves a centre by 0.1 eV, or by 0.3 for an early metal's d and 0.7 for a metal's p."}, "notes": ["Our DFT code projects the states on free atoms' orbitals, made orthogonal by Löwdin's method, and our own script averages over energy, so counts and shares are approximate.", "A shell's centre is the mean energy of the middle 80% of its filled states, over all its element's atoms, and its marks are the means around their 10% and 90% points. Its count includes its share of the bonds, so a formally empty shell has one too.", "In our tests against measurement (in arXiv:1505.05245 and arXiv:2007.11150), r²SCAN put the d states of Zn and Cd 1.6 to 3.2 eV too high.", "Energies are from the Fermi level, and states are counted down to −12 eV, or −17 for Zn 3d. A shell may have gaps between its marks, so its centre is a mean and needn't be a level. Weight in a distant band can pull a mark far out, and the centre too.", "Densities of states are of both spins, and are converged to about 5%, except beside narrow peaks and in dips. Those at the Fermi level are averaged over about 0.1 eV, so beside a steep edge they take in its tail.", "These states are calculated without spin–orbit coupling, which would split Au 5d."], "caution": "Some of these results are doubtful; see the notes after them.", "structure": {"cell": {"a": 9.477, "b": 5.86, "c": 9.811}, "sites": [["Cu", "2a", 0, 0, 0], ["Au", "2b", 0.5, 0, 0.1529], ["Au", "2b", 0.5, 0, 0.6532], ["Au", "4c", 0.2472, 0, 0.8262], ["Au", "4c", 0.2482, 0, 0.3256], ["Au", "4d", 0, 0.2494, 0.2556], ["Au", "4e", 0.5, 0.2498, 0.4057], ["Au", "8f", 0.2337, 0.2498, 0.0727], ["Zn", "2a", 0, 0, 0.5003]], "relaxed_in": "r²SCAN", "starting_structure": "a calculated one from the Alexandria database"}, "values": {"filled_shells": {"Cu 3d": {"electrons_per_atom": 9.8, "centre_eV": -2.39, "lower_mark_eV": -4.1, "upper_mark_eV": -1.8}, "Au 5d": {"electrons_per_atom": 9.8, "centre_eV": -4.44, "lower_mark_eV": -6.5, "upper_mark_eV": -2.4}, "Zn 3d": {"electrons_per_atom": 10.0, "centre_eV": -7.73, "lower_mark_eV": -7.9, "upper_mark_eV": -6.7}}, "states_at_the_fermi_level_per_eV_per_atom": 0.26, "mean_states_per_eV_per_atom_in_ranges_from_the_fermi_level": {"−1.5 to 0 eV": 0.28, "−0.3 to 0 eV": 0.19, "0 to 0.3 eV": 0.32, "0 to 1.5 eV": 0.28}, "shares_at_the_fermi_level_percent": {"Au 5d": 26, "Cu 3d": 2, "the rest": 72}, "states_at_the_fermi_level_per_eV_per_atom_of_its_element": {"Cu 3d": 0.082, "Au 5d": 0.079, "Zn 3d": 0.004}}, "ground_state": {"method": "r²SCAN", "program": "our DFT code", "energy_above_hull_meV_per_atom": 20, "magnetic_order": "none"}, "notes_on_the_results": {"notes": ["Within 1.5 eV of the Fermi level the density of states, per eV and atom and averaged over about 0.1 eV, is highest (0.33) at +0.15 eV. Within 1.5 eV of the Fermi level it is lowest (0.18) at −0.20 eV.", "The rest of the states lies in shells that aren't named, such as most elements' outer s, or in no orbital, as between the atoms. At the Fermi level it is so large that the named shells are a poor description. Most metals' empty p shells aren't projected on, so their neighbours' counts and shares take in part of that weight."]}, "run_times": {"this_property": ["Our DFT code, r²SCAN single point with density of states (16 atoms, 196 k-points, 1,183-point k-mesh for the density of states): 3.1 min on 16 vCPUs (Intel Xeon)."]}}